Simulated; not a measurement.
{"formula": "ZrSe2", "space_group": "P-3m1", "property": "the optical frequencies, with the atoms that move in each", "method": {"name": "lattice dynamics at Γ, starting from the crystal as relaxed in r²SCANh", "program": "our DFT code", "run_in": "r²SCANh", "as_run": ["Our DFT code calculated the vibrations at Γ by perturbation theory in r²SCANh, for the relaxed crystal."], "in_general": "The harmonic frequencies at the zone centre of the primitive cell are calculated in the ground state's own method and magnetic order, for a metal or an insulator. They leave out the longitudinal shift, anharmonicity and the rest of the zone, so they can't show that a crystal is stable. Against 15 or more crystals' measurements, r²SCAN's and HSE06's highest frequency was typically 2 or 3% off, more if soft. Our DFT code gives the force constants, or VASP the forces on displaced atoms, from which our own scripts take them. The scripts impose the crystal's symmetry and the acoustic sum rule, and find the modes."}, "notes": ["Our DFT code calculated the vibrations at Γ by perturbation theory in r²SCANh, for the relaxed crystal."], "structure": {"cell": {"a": 3.812, "c": 6.419}, "sites": [["Zr", "1a", 0, 0, 0], ["Se", "2d", "1/3", "2/3", 0.2422]], "relaxed_in": "r²SCANh", "starting_structure": "a calculated one from the Materials Project"}, "values": {"lowest_optical_vibration_at_Γ_in_cm⁻¹": 113, "highest_vibration_at_Γ_without_the_longitudinal_shift_in_cm⁻¹": 254}, "notes_on_the_results": {"notes": ["Optical vibrations at Γ in cm⁻¹, each with the element that has the largest share of its kinetic energy: 113 (×2, 63% Zr), 149 (×2, 100% Se), 193 (100% Se), 254 (63% Zr). In a polar crystal these are the transverse frequencies.", "Each element's frequency in cm⁻¹, if one of its atoms moved in every primitive cell, all in step, with the other atoms held, as a root mean square over sites and directions: Zr 138 and Se 138. That leaves out the forces between an atom and its own copies, the nearest 3.8 Å away, so an atom that moved alone could be far faster. The root mean square of all the frequencies at Γ, with the three acoustic ones as zero, is 138 cm⁻¹."]}, "run_times": {"this_calculation": ["Our DFT code, r²SCANh DFPT Γ-point phonons with their ground state (3 atoms, 320 k-points): 2.2 min on 32 vCPUs (AMD EPYC)."]}}